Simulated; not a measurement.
{"formula": "MoB", "space_group": "I4_1/amd", "property": "surface energy and work function", "of": {"face": "(1 0 3)", "termination": "Mo, with Mo at 0.49 Å and B at 0.84 Å beneath it as cut"}, "method": {"name": "r²SCAN on a slab", "program": "dft", "known_error": "In our r²SCAN tests, work functions were 0.2 eV too low on average and up to 0.7 (37 faces of 16 crystals), and five elements' mean surface energies within 21% of measurement; compounds' are untested."}, "notes": ["The surface stress is rough: in our test on one face of a metal, it went from 0.8 to 1.9 N/m with the mesh and the thickness.", "The cut parts a slightly buckled plane of atoms, and a face that ends in the whole plane can have very different values.", "The cut breaks 39.8 Mo–B (2.31 to 2.51 Å), 36.5 Mo–Mo (2.85 to 3.12 Å) and 3.3 B–B (1.87 Å) bonds per nm², for the two new faces together.", "The slab is bare and stoichiometric. A learned potential (PET-OMat) chose its cut and starting positions, from which r²SCAN relaxed it. A reconstruction may have been missed, and no other thickness was tried."], "structure": {"origin_choice": 2, "cell": {"a": 3.115, "c": 16.962}, "sites": [["Mo", "8e", 0, 0.25, 0.0718], ["B", "8e", 0, 0.25, 0.2196]], "relaxed_in": "r²SCAN", "starting_structure": "a measured one from the Crystallography Open Database", "slab": {"atoms": 32, "thickness_A": 10.9, "surface_cell": {"a": 3.12, "b": 9.81, "gamma": 99.1}}}, "values": {"surface_energy_J_per_m2": 3.41, "work_function_eV": 4.36, "tensile_surface_stress_averaged_over_directions_N_per_m": 3.3, "outer_atoms_move_out_from_slab_middle_A": {"Mo": -0.2}}, "ground_state": {"method": "r²SCAN", "program": "dft", "energy_above_hull_meV_per_atom": 0, "magnetic_order": "none"}, "run_times": {"this_property": ["The learned potential PET-OMat, first guess at the structure, which DFT may not use (8 atoms): 11 s on 4 vCPUs (Intel Xeon).", "The learned potential PET-OMat, screening and relaxations of candidate slabs, 4 runs (at most 112 atoms): from 20 s (1 face) to 2.2 min (12 faces) on 16 vCPUs, summing to 4.3 min.", "r²SCAN relaxation in a fixed cell, 3 runs (cell with vacuum): from 36 s (16 atoms, 144 k-points, 5 steps) to 2.5 min (32 atoms, 60 k-points, 7 steps) on 16 vCPUs (AMD EPYC), summing to 5.5 min.", "r²SCAN single point, 3 runs (cell with vacuum): from 14 s (16 atoms, 324 k-points) to 46 s (32 atoms, 108 k-points) on 16 vCPUs (AMD EPYC), summing to 1.7 min.", "r²SCAN single point, 3 runs (8 atoms): from 33 s (2,592 k-points) to 77 s (2,772 k-points) on 4 vCPUs (AMD EPYC), summing to 2.9 min.", "Together these used 3.3 vCPU-hours.", "These runs were for 3 cuts of its faces together."]}}